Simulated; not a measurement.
{"formula": "Sc2Hf4In3N3", "space_group": "C2/c", "property": "Bader charges", "method": {"name": "r²SCAN, with Bader's analysis of the density", "program": "our DFT code", "known_error": "In our tests on over 100 crystals, our DFT code's and VASP's mean charges of an element differed by 0.01 e in the median, and by about 0.3 e at most, in perchlorates, where our DFT code's match a calculation with all the electrons."}, "notes": ["A Bader charge is not an oxidation state: in a salt it's usually smaller, and in an alloy it also counts how the atoms share the space.", "Our own script averages the atoms' charges, and gives any maximum of the density on a bond between two like atoms of a non-metal or metalloid to those atoms.", "Electrons between the atoms, as in an electride, count as an atom's unless the density has a maximum there.", "The values leave out spin–orbit coupling."], "values": {"mean_charges_e": {"Sc": 1.54, "Hf": 1.51, "In": -1.01, "N": -2.03}, "mean_basin_volumes_Å3": {"Sc": 10.7, "Hf": 14.9, "In": 27.7, "N": 12.9}}, "structure": {"cell": {"a": 9.818, "b": 5.672, "c": 14.908, "beta": 102.68}, "sites": [["Sc", "8f", 0.0536, 0.0817, 0.9164], ["Hf", "8f", 0.1102, 0.4131, 0.0813], ["Hf", "8f", 0.2247, 0.4183, 0.4187], ["In", "4e", 0, 0.5777, 0.25], ["In", "8f", 0.1698, 0.0863, 0.2508], ["N", "4c", 0.25, 0.25, 0], ["N", "8f", 0.0843, 0.2527, 0.5]], "relaxed_in": "r²SCAN", "starting_structure": "a calculated one from the Open Quantum Materials Database"}, "ground_state": {"method": "r²SCAN", "program": "our DFT code", "energy_above_hull_meV_per_atom": 0, "magnetic_order": "none"}, "run_times": {"this_property": ["Our DFT code, r²SCAN single point with Bader charges (24 atoms, 243 k-points): 65 s on 16 vCPUs (Intel Xeon)."]}}